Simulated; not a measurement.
{"formula": "Mo5Sb4", "space_group": "I4/m", "property": "Bader charges", "method": {"name": "r²SCAN, with Bader's analysis of the density", "program": "our DFT code", "known_error": "In our tests on over 100 crystals, our DFT code's and VASP's mean charges of an element differed by 0.01 e in the median, and by about 0.3 e at most, in perchlorates, where our DFT code's match a calculation with all the electrons."}, "notes": ["A Bader charge is not an oxidation state: in a salt it's usually smaller, and in an alloy it also counts how the atoms share the space.", "Our own script averages the atoms' charges, and gives any maximum of the density on a bond between two like atoms of a non-metal or metalloid to those atoms.", "Electrons between the atoms, as in an electride, count as an atom's unless the density has a maximum there.", "The values leave out spin–orbit coupling."], "values": {"mean_charges_e": {"Mo": 0.26, "Sb": -0.33}, "mean_basin_volumes_Å3": {"Mo": 16.4, "Sb": 24.0}}, "structure": {"cell": {"a": 10.153, "c": 3.458}, "sites": [["Mo", "2a", 0, 0, 0], ["Mo", "8h", 0.3088, 0.3852, 0], ["Sb", "8h", 0.0625, 0.289, 0]], "relaxed_in": "r²SCAN", "starting_structure": "a calculated one from the Alexandria database"}, "ground_state": {"method": "r²SCAN", "program": "our DFT code", "energy_above_hull_meV_per_atom": 55, "magnetic_order": "none"}, "run_times": {"this_property": ["Our DFT code, r²SCAN single point with Bader charges (9 atoms, 625 k-points): 37 s on 4 vCPUs (AMD EPYC)."]}}